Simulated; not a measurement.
{"formula": "Sc4MgPdCu2", "space_group": "R-3m", "property": "Bader charges", "method": {"name": "r²SCAN, with Bader's analysis of the density", "program": "our DFT code", "known_error": "In our tests on over 100 crystals, our DFT code's and VASP's mean charges of an element differed by 0.01 e in the median, and by about 0.3 e at most, in perchlorates, where our DFT code's match a calculation with all the electrons."}, "notes": ["Sites are numbered by element in the order of the structure's list, and are given only where an element's atoms differ by 0.05 e or more.", "A Bader charge is not an oxidation state: in a salt it's usually smaller, and in an alloy it also counts how the atoms share the space.", "Our own script averages the atoms' charges, and gives any maximum of the density on a bond between two like atoms of a non-metal or metalloid to those atoms.", "Electrons between the atoms, as in an electride, count as an atom's unless the density has a maximum there."], "structure": {"cell": {"a": 4.705, "c": 23.242}, "sites": [["Sc", "6c", 0, 0, 0.1302], ["Sc", "6c", 0, 0, 0.3826], ["Mg", "3a", 0, 0, 0], ["Pd", "3b", 0, 0, 0.5], ["Cu", "6c", 0, 0, 0.2604]], "relaxed_in": "r²SCAN", "starting_structure": "a calculated one from the Alexandria database"}, "values": {"mean_charges_e": {"Sc": 1.41, "Mg": 1.09, "Pd": -2.12, "Cu": -2.3}, "charges_of_unlike_sites_e": {"Sc1": 1.44, "Sc2": 1.37}, "mean_basin_volumes_Å3": {"Sc": 12.6, "Mg": 9.1, "Pd": 28.9, "Cu": 30.0}}, "ground_state": {"method": "r²SCAN", "program": "our DFT code", "energy_above_hull_meV_per_atom": 49, "magnetic_order": "none"}, "run_times": {"this_property": ["Our DFT code, r²SCAN single point with Bader charges (8 atoms, 784 k-points): 29 s on 4 vCPUs (AMD EPYC)."]}}